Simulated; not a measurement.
{"formula": "SrCe3Ti4O12", "space_group": "Pm", "property": "relaxed structure and formation energy", "method": {"name": "r²SCAN+U (U = 1 eV on Ce and 1.4 eV on Ti)", "program": "dft", "known_error": "On oxides and halides of Ce and uranium in our tests, it missed measured formation enthalpies by 0.04 eV per atom on average."}, "notes": ["A learned potential took the relaxation's first steps, and DFT finished it. No distortion of lower symmetry was looked for, except any that an order of spins or orbitals brings, so the crystal may be unstable against one.", "The hull is built from a list of measured and predicted phases of these elements, in the same method. Most of those were relaxed by a learned potential and then loosely by DFT, which in a few left the potential's cell as it was.", "The energies of the metals with a U, and of O₂, F₂ and Cl₂, each have a shift that is fitted to measured formation enthalpies.", "A label such as Ce1 counts that element's sites, in the structure's order.", "The formation energy is relative to fcc Sr (ferromagnetic in r²SCAN, unlike the real metal; the moments lower that metal by about 8 meV per Sr atom), Ce's fitted energy, Ti's fitted energy and O₂'s fitted energy.", "Our list of phases has no other structure of this formula, so none was compared.", "The electrons with a U may settle in several states, and this is the lowest that a search found in this cell. The moment on Ce is the spin alone, without the orbital moment, which opposes the spin and is usually larger.", "In our tests on oxides, the gap in r²SCAN with a U missed measured ones by 0.5 eV on average, and was about as often too wide as too narrow.", "r²SCAN+U can choose the wrong magnetic order, or give one to a crystal that really has none."], "caution": "Some of these results are doubtful; see the notes after them.", "structure": {"cell": {"a": 5.59, "b": 7.844, "c": 5.607, "beta": 90.26}, "sites": [["Sr", "1a", -0.0005, 0, -0.001], ["Ce", "1a", 0.4828, 0, 0.5008], ["Ce", "1b", 0.5018, 0.5, 0.4184], ["Ce", "1b", 0.9879, 0.5, 0.9161], ["Ti", "2c", 0.4931, 0.2471, 0.9619], ["Ti", "2c", 0.9941, 0.2488, 0.4617], ["O", "1a", 0.5547, 0, 0.9513], ["O", "1a", 0.9112, 0, 0.4583], ["O", "1b", 0.0699, 0.5, 0.4712], ["O", "1b", 0.414, 0.5, 0.9808], ["O", "2c", 0.2151, 0.2179, 0.7538], ["O", "2c", 0.2925, 0.2152, 0.2597], ["O", "2c", 0.7036, 0.2926, 0.6738], ["O", "2c", 0.7769, 0.2949, 0.1663]], "relaxed_in": "r²SCAN+U (U = 1 eV on Ce and 1.4 eV on Ti)", "before_relaxation": {"source": "a guess, made by putting other elements into another crystal's structure, and relaxing or resizing it with learned potentials", "space_group": "Pm", "cell": {"a": 5.551, "b": 7.854, "c": 5.613, "beta": 90.07}, "sites": [["Sr", "1a", 0, 0, 0], ["Ce", "1a", 0.4832, 0, 0.5118], ["Ce", "1b", 0.5008, 0.5, 0.4148], ["Ce", "1b", 0.9879, 0.5, 0.9134], ["Ti", "2c", 0.4922, 0.2486, 0.9637], ["Ti", "2c", 0.9946, 0.2494, 0.4636], ["O", "1a", 0.5539, 0, 0.9495], ["O", "1a", 0.9166, 0, 0.4576], ["O", "1b", 0.0694, 0.5, 0.4736], ["O", "1b", 0.4154, 0.5, 0.9808], ["O", "2c", 0.2091, 0.2203, 0.7473], ["O", "2c", 0.2885, 0.2138, 0.2578], ["O", "2c", 0.7043, 0.2915, 0.675], ["O", "2c", 0.7833, 0.2941, 0.1739]]}}, "values": {"formation_energy_eV_per_atom": -3.531, "energy_above_hull_meV_per_atom": 7, "band_gap_eV": 0.07, "gap_is_direct": false, "least_direct_gap_eV": 0.2, "density_g_per_cm3": 6.02, "volume_Å3_per_atom": 12.29, "magnetic_order": "ferromagnetic", "kind_of_order_is_decided_in_this_method": false, "net_moment_μB_per_formula_unit": 6.0, "dimensions_of_bonding": 3, "is_polar": true, "nearest_neighbours_Å": {"Ti–O": 1.95, "Ce–O": 2.41, "Sr–O": 2.5}, "neighbours": {"Sr": "10 O at 2.50 to 3.12 Å [2 more O at 3.36 Å]", "Ce1": "9 O at 2.41 to 3.11 Å [1 more O at 3.20 Å]", "Ce2 and Ce3": "10 O (8 at 2.41 to 2.71 and 2 at 3.14 to 3.23 Å) [2 more O at 3.32 to 3.40 Å]", "Ti1": "6 O at 1.95 to 2.04 Å [TiO₆ octahedron, angles 87 to 94°]", "Ti2": "6 O at 2.01 to 2.08 Å [TiO₆ octahedron, angles 86 to 93°]", "O1": "2 Ti at 1.97 Å (160° apart), 1 Sr at 2.50 Å and 2 Ce at 2.56 and 3.11 Å", "O2": "2 Ti at 2.01 Å (153° apart), 1 Ce at 2.41 Å and 2 Sr at 2.62 and 3.07 Å", "O3 and O4": "2 Ti at 2.02 to 2.04 Å (154 to 156° apart) and 4 Ce (2 at 2.41 to 2.54 and 2 at 3.14 to 3.23 Å)", "O5, O6 and O8": "2 Ti at 1.95 to 2.08 Å (153 to 159° apart), 1 Sr at 2.51 to 2.79 Å and 2 Ce at 2.41 to 2.71 Å", "O7": "2 Ti at 2.03 and 2.05 Å (154° apart) and 3 Ce (1 at 2.44, 1 at 2.65 and 1 at 2.78 Å)"}, "shortest_distances_of_other_pairs_Å": {"Ce–Ti": 3.22, "Sr–Ti": 3.25, "Ti–Ti": 3.88, "Ce–Ce": 3.89, "Sr–Ce": 3.89}, "lowest_mixture_of_other_formulas": [{"formula": "CeTiO3", "space_group": "Pnma", "share_of_atoms": 0.667, "formation_energy_eV_per_atom": -3.563, "structure_is_from": "OQMD"}, {"formula": "Sr3CeTi4O12", "space_group": "Pm", "share_of_atoms": 0.333, "formation_energy_eV_per_atom": -3.489, "structure_is_by_analogy": true}], "energy_above_that_mixture_meV_per_atom": 7}, "notes_on_the_results": {"notes": ["Through its 10 O, Sr shares faces with 2 Ce and 4 Ti, edges with 4 Ce and 4 Ti, and corners with 4 Sr and 4 Ce. Through its 9 O, Ce1 shares faces with 2 Sr and 2 Ti, edges with 2 Sr, 2 Ce and 6 Ti, and corners with 6 Ce. Through its 10 O, Ce2 shares faces with 2 Ce and 4 Ti, edges with 4 Ce and 4 Ti, and corners with 4 Sr and 4 Ce. Through its 10 O, Ce3 shares faces with 2 Ce and 4 Ti, edges with 2 Sr, 2 Ce and 4 Ti, and corners with 8 Ce. Through its 6 O, Ti1 shares faces with 1 Sr and 3 Ce, edges with 1 Sr and 3 Ce, and corners with 6 Ti (Ti–O–Ti 153 to 160°). Through its 6 O, Ti2 shares faces with 1 Sr and 2 Ce, edges with 1 Sr and 4 Ce, and corners with 6 Ti (Ti–O–Ti 153 to 159°).", "The relaxed crystal is itself among the listed phases, one built by analogy with a form of SrCa₃Ti₄O₁₂.", "The magnetic order is undecided, since the lowest states are too close to rank with confidence.", "Occupations of the f and d shells' natural orbitals, out of 1 for each spin, with U = 1 eV on Ce and 1.4 eV on Ti: Ce1, majority 1.00, 0.04 × 2, 0.02 × 2, 0.01 × 2 and minority 0.02 × 2, 0.01 × 5; Ce2, majority 0.98, 0.03 × 2, 0.02 × 2, 0.01 × 2 and minority 0.03, 0.02 × 2, 0.01 × 4; Ce3, majority 0.99, 0.04, 0.03, 0.02 × 2, 0.01 × 2 and minority 0.03, 0.02 × 2, 0.01 × 4; Ti1, majority 0.56, 0.27, 0.25, 0.20, 0.16 and minority 0.26, 0.24, 0.13 × 2, 0.11. Other sites are left out.", "The band gap is indirect, from a point near k = (0.27, 0.5, −0.23) to a point near k = (0.25, 0.5, 0.28). Both edges of the gap belong to the majority spin. The least direct gap within one spin lies at a point near k = (0.08, 0.5, 0.15). Here k is in the reciprocal axes of the conventional cell."]}, "run_times": {"relaxation_and_ground_state": ["The learned potential PET-MAD, first guess at the structure, which DFT may not use (20 atoms): 10 s on 4 vCPUs (AMD EPYC).", "r²SCAN+U single point, 5 runs (20 atoms): from 81 s (24 k-points, spin-polarised, light settings) to 8.1 min (36 k-points, spin-polarised) on 4 vCPUs (Intel Xeon), summing to 22 min.", "r²SCAN+U single point, 55 runs (spin-polarised): from 57 s (20 atoms, 72 k-points, light settings) to 20 min (40 atoms, 240 k-points) on 16 vCPUs, summing to 3.7 h.", "r²SCAN+U search for the lowest filling of the orbitals, 2 runs (20 atoms, 12 k-points, spin-polarised, light settings): 2.2 to 8.1 min each on 4 vCPUs (Intel Xeon).", "r²SCAN+U relaxation, 3 runs (spin-polarised): from 12 min (40 atoms, 36 k-points, 6 steps) to 1.8 h (40 atoms, 240 k-points, 6 steps) on 16 vCPUs (Intel Xeon), summing to 2.2 h.", "r²SCAN+U single point with band energies, 3 runs (20 atoms, 480 k-points, spin-polarised): from 9.6 min (bands at 10 k-points) to 15 min (bands at 86 k-points) on 16 vCPUs (Intel Xeon), summing to 34 min.", "Together these used 105 vCPU-hours."]}}